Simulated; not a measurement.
{"material": "amorphous Ge₄₉Te₅₁", "family": "infrared chalcogenide glasses", "design": {"base": "Te", "second": "Ge", "second_percent": 49, "third": null, "third_percent": 0, "fourth": null, "fourth_percent": 0}, "nominal_atomic_percent": {"Ge": 49.0, "Te": 51.0}, "method": "One cell of this glass, which learned potentials quenched from the melt and DFT then relaxed. One cell's values scatter about the glass's. The melts were cooled under a load, which was chosen to bring six trial glasses near their measured densities. So fast a quench leaves more disorder than a real glass has, and the composition may really crystallise or unmix. VASP then calculated the cells in r²SCAN+rVV10 at one k-point, without spin. A cell counts as relaxed if no force is over 0.15 eV/Å. A learned potential proposes how the ions follow a strain or a field, and directions in which it slides are pinned. That can leave one cell's modulus a fifth too high. The moduli are Voigt's averages, an upper bound. Neighbours are counted within 0.4 Å of the sum of their covalent radii but not across four-membered rings, and their means are over the atoms. The mean bond length averages each kind of bond's median. The formation energy is from the elements' crystals and molecules, whose runs had their own cutoff and k-meshes, with no correction. The electrons' responses are plain r²SCAN's. The spectrum is of independent electrons on a finer mesh, with the empty bands raised by HSE06's shift. Tauc's line is fitted where α is 100,000 to 400,000 per cm. The index is at 1550 nm, from that spectrum alone. The index leaves out the defects' absorption, below the Tauc gap or under 0.25 eV in r²SCAN. A nearly gapless cell's index can be a fifth from the others'.", "check_against_measurements": {"summary": "Against measurements on chalcogenide films and glasses, this method's mean error, and its root-mean-square error in a change, were: density 3% low and 4% (32 cases, and 1 with no value); Young's modulus 14% low and 20% (32 cases); index 7% high and 11% (18 cases); dielectric constant κ 4% high and 24% (8 cases, and 2 with no value); Tauc gap 22% low and 29% (27 cases). Over amorphous materials of all sorts, they were 1% high and 2% for 50 bond lengths, and 1% high and 13% for 53 coordination numbers. Between like materials the Tauc gap did no better than predicting no change. There were too few cases to judge dielectric constant κ. No formation energy or thermal conductivity was compared.", "properties": {"density": {"bar": "met", "least_change_taken_as_resolved": "10%"}, "Young's modulus": {"bar": "missed, with an error in a change of 20%, against a bar of 13% and 44% for predicting no change", "least_change_taken_as_resolved": "22%"}, "refractive index": {"bar": "missed, with an error in a change of 11%, against a bar of 3.5% and 22% for predicting no change", "least_change_taken_as_resolved": "13%"}, "mean bond length": {"bar": "missed, with an error in a change of 2.7% among films, against a bar of 2% and 22% for predicting no change", "least_change_taken_as_resolved": "4%"}, "mean coordination number": {"bar": "missed, with an error in a change of 13% (15% among films), against a bar of 10% and 69% for predicting no change", "least_change_taken_as_resolved": "17%"}}, "failed": {"Tauc gap, between like materials": "an error in a change of 29%, against a bar of 9% and 24% for predicting no change"}}, "atoms_in_the_cell": {"Ge": 49, "Te": 51}, "density_g_per_cm3": 5.479, "youngs_modulus_gpa": 26.158, "mean_coordination": 2.96, "mean_bond_length_angstrom": 2.721, "formation_energy_ev_per_atom": 0.071, "static_dielectric_constant": 29.987, "refractive_index": 4.801, "tauc_gap_ev": 0.473, "bulk_modulus_gpa": 19.461, "shear_modulus_gpa": 10.25, "electronic_dielectric_constant": 18.209, "hse06_gap_between_levels_at_gamma_ev": 0.594, "failures": [], "structure_from_the_learned_potential": {"cubic_cell_side_angstrom": 14.371, "positions_angstrom": {"Ge": [[11.778, 12.67, 3.377], [9.077, 10.779, 12.576], [12.458, 3.136, 7.859], [10.838, 10.447, 6.493], [11.589, 4.825, 11.714], [12.73, 12.08, 12.385], [3.087, 4.521, 1.699], [0.189, 1.954, 7.173], [7.171, 8.694, 5.742], [13.861, 0.098, 12.443], [9.254, 7.554, 14.15], [10.272, 2.761, 6.726], [4.935, 8.896, 8.539], [6.155, 2.979, 7.484], [8.026, 5.955, 12.686], [4.193, 12.802, 3.469], [4.068, 4.804, 12.703], [9.365, 0.693, 5.807], [0.47, 8.689, 4.842], [11.076, 6.257, 5.458], [0.832, 1.9, 10.803], [2.426, 8.786, 8.238], [6.0, 7.09, 1.761], [13.877, 3.678, 0.974], [13.531, 12.564, 1.547], [2.387, 6.031, 8.622], [10.4, 0.346, 3.569], [0.117, 11.415, 7.724], [1.912, 1.168, 1.535], [7.541, 6.274, 10.21], [8.324, 0.829, 9.825], [10.824, 8.796, 12.649], [6.168, 13.538, 6.249], [14.13, 0.746, 4.935], [0.842, 6.46, 13.165], [10.44, 4.014, 1.08], [3.113, 0.112, 11.373], [6.468, 2.285, 11.089], [5.705, 13.231, 13.579], [12.812, 3.002, 10.36], [10.036, 0.301, 13.883], [6.783, 9.482, 3.327], [2.57, 10.939, 12.853], [11.792, 13.987, 8.734], [3.969, 2.113, 4.581], [13.479, 8.791, 10.177], [4.003, 6.84, 5.153], [3.811, 7.993, 0.773], [11.899, 8.891, 2.017]], "Te": [[2.184, 3.15, 8.47], [4.79, 1.5, 13.005], [0.326, 14.31, 8.859], [8.7, 1.128, 1.785], [1.091, 13.566, 3.187], [9.553, 8.04, 6.813], [5.819, 6.754, 7.121], [12.74, 5.668, 7.392], [9.188, 6.278, 2.037], [11.627, 11.564, 10.0], [9.393, 3.697, 12.843], [7.004, 1.667, 5.189], [4.587, 0.872, 2.231], [12.377, 5.686, 14.101], [1.803, 13.497, 13.595], [12.782, 6.845, 3.579], [12.728, 13.001, 5.813], [12.919, 1.156, 0.366], [11.181, 1.001, 11.005], [9.034, 13.334, 7.676], [0.226, 6.238, 10.301], [14.279, 10.079, 2.345], [6.889, 12.303, 3.812], [9.333, 4.425, 4.906], [12.233, 2.222, 3.875], [5.308, 4.635, 10.263], [10.371, 10.456, 3.764], [10.889, 12.067, 14.356], [8.499, 10.13, 9.99], [13.43, 9.395, 12.964], [5.513, 0.785, 9.011], [1.634, 6.815, 1.781], [7.503, 9.519, 14.332], [1.565, 3.164, 3.518], [13.154, 9.102, 6.984], [3.823, 10.601, 0.872], [6.388, 10.677, 7.312], [5.178, 5.137, 3.547], [4.162, 9.132, 3.9], [4.6, 12.048, 11.377], [1.602, 6.144, 5.959], [1.356, 10.409, 10.028], [3.459, 14.089, 5.862], [8.051, 13.418, 12.247], [6.221, 4.959, 0.012], [10.732, 7.104, 10.59], [3.407, 7.455, 12.51], [2.248, 10.633, 6.262], [8.647, 3.408, 8.675], [1.336, 3.748, 13.374], [6.253, 8.646, 10.872]]}}, "structure_relaxed_by_dft": {"cubic_cell_side_angstrom": 14.503, "positions_angstrom": {"Ge": [[11.935, 12.832, 3.44], [9.352, 10.78, 12.576], [12.488, 3.263, 8.011], [10.873, 10.594, 6.54], [11.86, 5.064, 11.706], [12.759, 12.281, 12.703], [2.877, 4.596, 1.298], [0.064, 1.993, 7.281], [7.233, 8.855, 5.792], [14.087, 0.064, 12.629], [9.021, 7.829, 14.26], [10.325, 2.838, 6.762], [4.89, 8.951, 8.55], [6.107, 2.968, 7.682], [8.097, 6.068, 12.742], [4.103, 12.78, 3.667], [4.108, 4.692, 13.099], [9.434, 0.723, 5.831], [0.478, 8.776, 4.913], [11.123, 6.319, 5.483], [1.046, 2.053, 10.76], [2.361, 8.825, 8.174], [6.064, 7.008, 1.806], [13.742, 3.514, 1.296], [13.73, 12.756, 1.637], [2.485, 6.058, 8.63], [10.437, 0.337, 3.558], [0.092, 11.575, 7.749], [1.988, 1.138, 1.505], [7.409, 6.205, 10.274], [8.448, 0.777, 9.885], [11.11, 8.479, 12.977], [6.327, 13.659, 6.321], [14.115, 0.839, 5.045], [0.913, 6.586, 13.218], [10.896, 4.566, 0.967], [3.182, 0.011, 11.601], [6.594, 2.228, 11.27], [5.929, 13.061, 13.547], [13.073, 3.114, 10.501], [10.267, 0.221, 14.068], [6.848, 9.561, 3.326], [2.588, 10.896, 12.933], [11.943, 14.16, 8.986], [4.067, 1.879, 4.736], [13.614, 8.945, 10.22], [4.093, 6.764, 5.093], [3.892, 8.019, 0.766], [12.141, 9.053, 2.079]], "Te": [[2.229, 3.122, 8.321], [5.03, 1.258, 13.228], [0.312, 0.03, 9.052], [8.827, 1.141, 1.711], [1.078, 13.886, 3.391], [9.629, 8.138, 6.865], [5.895, 6.829, 7.099], [12.774, 5.785, 7.473], [9.341, 6.571, 2.008], [11.622, 11.808, 10.343], [9.688, 3.951, 12.969], [6.978, 1.757, 5.317], [4.609, 0.685, 2.366], [12.523, 6.321, 14.037], [1.859, 13.453, 13.77], [12.91, 6.938, 3.672], [12.77, 13.232, 5.902], [13.041, 1.003, 0.461], [11.334, 1.206, 11.114], [9.106, 13.471, 7.682], [0.354, 6.406, 10.298], [14.478, 10.276, 2.622], [6.858, 12.34, 3.856], [9.316, 4.513, 4.93], [12.229, 2.315, 3.937], [5.23, 4.533, 10.542], [10.495, 10.61, 3.8], [10.958, 12.137, 0.221], [8.589, 9.77, 10.111], [13.584, 9.728, 13.032], [5.664, 0.699, 9.154], [1.596, 6.937, 1.631], [7.489, 9.899, 14.337], [1.369, 3.315, 3.148], [13.239, 9.29, 7.005], [3.855, 10.64, 0.803], [6.389, 10.785, 7.391], [5.037, 5.034, 3.376], [4.2, 9.09, 3.903], [4.586, 12.084, 11.369], [1.733, 6.078, 5.94], [1.38, 10.478, 10.027], [3.58, 14.094, 6.074], [8.267, 13.3, 12.168], [6.439, 4.913, 14.489], [10.729, 7.242, 10.607], [3.578, 7.377, 12.635], [2.196, 10.746, 6.273], [8.693, 3.385, 8.751], [0.971, 3.849, 13.589], [6.192, 8.614, 10.931]]}}, "run_times": ["melt and quench on a learned NEP in LAMMPS, and an anneal on PET-MAD-S 1.6, 6 runs (100 atoms): 895 to 1,823 s each on 4 vCPUs (AMD EPYC).", "r²SCAN+rVV10 relaxation in VASP, 5 runs (100 atoms): 539 to 1,268 s each on 16 vCPUs (AMD EPYC, Intel Xeon).", "r²SCAN response to a field in VASP, 2 runs (100 atoms): 1,639 to 1,883 s each on 16 vCPUs (Intel Xeon).", "r²SCAN+rVV10 force constants in VASP, 2 runs (100 atoms): 369 to 578 s each on 16 vCPUs (AMD EPYC, Intel Xeon).", "r²SCAN+rVV10 elastic constants in VASP, 5 runs (100 atoms): 666 to 1,557 s each on 16 vCPUs (AMD EPYC, Intel Xeon).", "HSE06 levels in VASP, 4 runs (100 atoms): 142 to 271 s each on 16 vCPUs (AMD EPYC, Intel Xeon).", "r²SCAN optical spectrum in VASP, 4 runs (100 atoms): 361 to 577 s each on 16 vCPUs (AMD EPYC, Intel Xeon).", "r²SCAN response to a field in VASP, with no result, 2 runs: 49 to 136 s each on 16 vCPUs (AMD EPYC, Intel Xeon)."]}